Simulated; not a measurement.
{"formula": "Zr2CrCoIr2Al2", "space_group": "P-4m2", "property": "electric field gradients and quadrupole couplings", "method": {"name": "r²SCAN", "program": "dft", "known_error": "In our tests on 74 crystals, none a known magnet or with a U, 83 quadrupole couplings lay typically 10% from the measured ones, but small ones can be far off, and in four salts with nearly degenerate d orbitals Fe's Mössbauer splittings were mostly 1.6 to 3 times too large."}, "notes": ["Spin–orbit coupling is left out, which can move the gradients at and beside Ir. In our tests it moved some heavy elements' by next to nothing, and Bi's in Bi₂Se₃ by over half.", "The gradients are those of the magnetic state, whose order, uneven filling of the orbitals or slight distortion can give a site a gradient or an asymmetry that the structure's symmetry forbids. An NQR line leaves out the hyperfine field of that order, which would split it.", "The remaining notes are on the crystal's structure and ground state.", "r²SCAN puts the magnetic metals Cr, Fe and Co too low in energy beside many of their compounds, so one that has been made can seem unstable, most of all where that element is among its competing phases.", "r²SCAN can give a metal moments that are too large, or that the real one lacks, and can choose the wrong order."], "caution": "Some of these results are doubtful; see the notes after them.", "structure": {"cell": {"a": 4.418, "c": 6.367}, "sites": [["Zr", "2g", 0, 0.5, 0.2561], ["Cr", "1a", 0, 0, 0], ["Co", "1c", 0.5, 0.5, 0.5], ["Ir", "1b", 0.5, 0.5, 0], ["Ir", "1d", 0, 0, 0.5], ["Al", "2g", 0, 0.5, 0.7391]], "relaxed_in": "r²SCAN", "starting_structure": "a calculated one from the Open Quantum Materials Database"}, "values": {"sites": null}, "ground_state": {"method": "r²SCAN", "program": "dft", "energy_above_hull_meV_per_atom": 45, "magnetic_order": "ferrimagnetic"}, "notes_on_the_results": {"notes": ["The gradients are for atoms at rest. Vzz is the tensor's principal value of largest size, in 10²¹ V/m², and η its asymmetry. C_Q is the size of eQVzz/h, for ¹⁹¹Ir, which has spin 3/2 and Q = +816 mb (Stone, IAEA, INDC(NDS)-0833, 2021). A site's number counts its element's sites in the structure's order. None is given as a value, since a gradient at Ir didn't settle.", "The gradient at Ir1 didn't settle, since its Vzz of about −0.02 changes by 0.06 on a coarser mesh of k-points.", "At Ir2, Vzz = +5.91 along c and η = 0, so ¹⁹¹Ir has C_Q = 117 MHz and its NQR line at 58.3 MHz.", "By Löwdin's projections, Ir2's d orbitals hold 8.01 electrons, and dxy + dx²−y² − (dxz + dyz)/2 − dz² is +0.02, with z along the axis of Vzz. These counts move charge from anions to cations, so they compare only between sites with like neighbours, and to about 0.03 electron. A positive imbalance makes Vzz more positive, but uneven p orbitals, which aren't counted, often outweigh it.", "Vzz at other sites: Zr −3.10, Cr +0.31, Co +0.29, Al −0.48.", "At another element's site that isn't called unsure, a coarser mesh of k-points may change the gradient by up to a quarter, or by 0.04 × 10²¹ V/m² where it is small."]}, "run_times": {"this_property": ["r²SCAN single point with electric field gradients, 2 runs (8 atoms, spin-polarised, 800 eV cutoff): 1.9 min (1,400 k-points) and 5.8 min (3,042 k-points) on 16 vCPUs (AMD EPYC).", "r²SCAN single point (8 atoms, 720 k-points, spin-polarised): 1.9 min on 4 vCPUs (AMD EPYC).", "Together these used 2.2 vCPU-hours."]}}